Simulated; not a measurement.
{"formula": "SrCaMg2Au4", "space_group": "R-3m", "property": "Bader charges", "method": {"name": "r²SCAN, with Bader's analysis of the density", "program": "our DFT code", "known_error": "In our tests on over 100 crystals, our DFT code's and VASP's mean charges of an element differed by 0.01 e in the median, and by about 0.3 e at most, in perchlorates, where our DFT code's match a calculation with all the electrons."}, "notes": ["A Bader charge is not an oxidation state: in a salt it's usually smaller, and in an alloy it also counts how the atoms share the space.", "Our own script averages the atoms' charges, and gives any maximum of the density on a bond between two like atoms of a non-metal or metalloid to those atoms.", "Electrons between the atoms, as in an electride, count as an atom's unless the density has a maximum there.", "The values leave out spin–orbit coupling."], "structure": {"cell": {"a": 4.66, "c": 30.007}, "sites": [["Sr", "3a", 0, 0, 0], ["Ca", "3b", 0, 0, 0.5], ["Mg", "6c", 0, 0, 0.2451], ["Au", "6c", 0, 0, 0.1085], ["Au", "6c", 0, 0, 0.3993]], "relaxed_in": "r²SCAN", "starting_structure": "a calculated one from the Alexandria database"}, "values": {"mean_charges_e": {"Sr": 1.42, "Ca": 1.43, "Mg": 1.52, "Au": -1.47}, "mean_basin_volumes_Å3": {"Sr": 20.2, "Ca": 14.3, "Mg": 7.4, "Au": 34.7}}, "ground_state": {"method": "r²SCAN", "program": "our DFT code", "energy_above_hull_meV_per_atom": 29, "magnetic_order": "none"}, "run_times": {"this_property": ["Our DFT code, r²SCAN single point with Bader charges (8 atoms, 578 k-points): 25 s on 4 vCPUs (AMD EPYC)."]}}